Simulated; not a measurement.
{"formula": "Sn2P2Se6", "space_group": "P2_1/c", "property": "Seebeck coefficient against doping and temperature", "of": {"carriers": "electrons"}, "method": {"name": "Boltzmann equation at a constant relaxation time, on r²SCAN's bands with spin–orbit coupling and without rVV10", "program": "The DFT code and BoltzTraP2 26.3.1", "known_error": "In our only tests with gaps over 1 eV in r²SCAN, on three oxides and TiCoSb, whose gaps reach 2.2 eV, it fell short of all 14 measured coefficients, typically by a third. Our checks add no k-points between the lines that a note describes, so a value can occasionally be off by several times what they show, above all where many bands cross near an edge, as in a supercell."}, "notes": ["Each mass is that of one parabolic band with as many electrons and the same conductivity or Seebeck coefficient.", "The values without an axis are for grains of all orientations side by side. In so low a symmetry the axes are the conductivity's principal ones, which are found anew at each doping and temperature.", "While one sign of carrier conducts, the coefficient depends on how the relaxation time changes with energy, and not on its length. The second set of values has scattering in proportion to the density of states, which in doped crystals missed measurements by more, nearly always falling short, and sometimes had the wrong sign.", "The highest power factor is sought among the dopings of 10¹⁷ to 10²¹ per cm³ that give the coefficient the carriers' own sign, and leave the Fermi level within 0.5 eV of the gap.", "Doping only moves the Fermi level in the static crystal's bands, which is crude at 10²¹ per cm³. Phonon drag and polarons are left out, and whether the crystal can be so doped or so heated isn't calculated.", "The remaining notes are on the crystal's structure and ground state.", "The gap in r²SCAN+rVV10 is typically 20 to 30% too narrow, by our tests."], "structure": {"cell": {"a": 6.852, "b": 7.673, "c": 11.909, "beta": 124.36}, "sites": [["Sn", "4e", 0.2482, 0.128, 0.2891], ["P", "4e", 0.1224, 0.6062, 0.0673], ["Se", "4e", 0.1048, 0.1881, 0.9412], ["Se", "4e", 0.2912, 0.6985, 0.9646], ["Se", "4e", 0.3783, 0.0065, 0.7669]], "relaxed_in": "r²SCAN+rVV10", "starting_structure": "a measured one from the Crystallography Open Database"}, "values": {"net_doping_per_cm3": [1e+18, 1e+19, 1e+20, 1e+21], "seebeck_coefficient_microvolt_per_K": {"300 K": [-528, -330, -135, -29], "600 K": [-591, -393, -196, -51], "900 K": [-629, -433, -236, -72]}, "seebeck_coefficient_with_scattering_by_density_of_states_microvolt_per_K": {"300 K": [-518, -322, -132, 11], "600 K": [-577, -378, -179, 8], "900 K": [-602, -404, -204, -7]}, "seebeck_coefficient_by_axis_microvolt_per_K": {"best conducting": {"300 K": [-526, -328, -132, -23], "600 K": [-586, -387, -190, -42], "900 K": [-622, -424, -227, -60]}, "second": {"300 K": [-529, -332, -144, -42], "600 K": [-603, -405, -209, -63], "900 K": [-646, -450, -253, -83]}, "third": {"300 K": [-541, -343, -149, -40], "600 K": [-609, -410, -213, -73], "900 K": [-650, -457, -260, -100]}}, "conductivity_over_relaxation_time_1e18_per_ohm_m_s": {"300 K": [0.047, 0.47, 4.8, 43], "600 K": [0.048, 0.48, 4.8, 41], "900 K": [0.047, 0.46, 4.6, 37]}, "conductivity_over_relaxation_time_by_axis_1e18_per_ohm_m_s": {"best conducting": {"300 K": [0.11, 1.1, 11, 82], "600 K": [0.1, 1.0, 10, 77], "900 K": [0.099, 0.99, 9.7, 70]}, "second": {"300 K": [0.021, 0.21, 2.2, 29], "600 K": [0.023, 0.23, 2.4, 27], "900 K": [0.024, 0.24, 2.4, 24]}, "third": {"300 K": [0.014, 0.14, 1.5, 20], "600 K": [0.015, 0.16, 1.6, 19], "900 K": [0.017, 0.17, 1.7, 18]}}, "undoped_seebeck_coefficient_microvolt_per_K": {"600 K": -458, "900 K": -431}, "undoped_seebeck_coefficient_with_scattering_by_density_of_states_microvolt_per_K": {"600 K": -890, "900 K": -705}, "undoped_seebeck_coefficient_by_axis_microvolt_per_K": {"best conducting": {"600 K": -710, "900 K": -577}, "second": {"600 K": 335, "900 K": 50}, "third": {"600 K": -415, "900 K": -403}}, "undoped_conductivity_over_relaxation_time_1e18_per_ohm_m_s": {"600 K": 2.3e-05, "900 K": 0.0032}, "undoped_conductivity_over_relaxation_time_by_axis_1e18_per_ohm_m_s": {"best conducting": {"600 K": 4.5e-05, "900 K": 0.0062}, "second": {"600 K": 1.4e-05, "900 K": 0.0018}, "third": {"600 K": 1.2e-05, "900 K": 0.0017}}, "undoped_carriers_of_each_sign_per_cm3": {"600 K": 340000000000000.0, "900 K": 5.2e+16}, "fermi_level_above_the_conduction_band_bottom_eV": {"300 K": [-0.1, -0.04, 0.04, 0.34], "600 K": [-0.24, -0.12, 0.02, 0.33], "900 K": [-0.4, -0.22, -0.02, 0.3]}, "conductivity_mass_in_electron_masses": {"300 K": [0.6, 0.6, 0.59, 0.65], "600 K": [0.59, 0.59, 0.59, 0.69], "900 K": [0.61, 0.61, 0.61, 0.76]}, "seebeck_mass_in_electron_masses": {"300 K": [1.3, 1.3, 1.1, 0.98], "600 K": [1.1, 1.1, 1.0, 0.86], "900 K": [0.97, 0.96, 0.94, 0.82]}, "highest_power_factor_over_relaxation_time_1e10_W_per_m_K2_s": {"300 K": 9.0, "600 K": 19, "900 K": 29}, "doping_at_that_power_factor_per_cm3": {"300 K": 7e+19, "600 K": 2e+20, "900 K": 3e+20}, "seebeck_coefficient_at_that_power_factor_microvolt_per_K": {"300 K": -164, "600 K": -161, "900 K": -161}, "gap_of_these_bands_eV": 1.35}, "ground_state": {"method": "r²SCAN+rVV10", "program": "dft", "energy_above_hull_meV_per_atom": 12, "magnetic_order": "none"}, "notes_on_the_results": {"notes": ["The bands have a gap of 1.35 eV, against a gap of 1.38 eV without spin–orbit coupling.", "Within 0.3 eV of their bottom, the conduction bands have minima at a point near k = (0.42, 0, −0.75) (2 valleys) and at a point near k = (0, 0.25, 0) (2 valleys, 0.29 eV higher). Here k is in the reciprocal axes of the conventional cell. Valleys with a barrier of under 15 meV between them count as one. Where two bands cross, the interpolation can make the crossing look like a valley.", "The sums count the calculated bands' states within 1.2 eV of the band edges, with BoltzTraP2's limit on the Fermi function's argument (fd._FD_XMAX) set to 60. For the second set, our script finds the mean squared velocity at each energy in bins of 0.005 meV, on up to eight randomly shifted k-meshes.", "BoltzTraP2 interpolated the bands from 2,031 k-points that symmetry leaves distinct, and misses further points near the edges by about 1 meV. The crystal's lattice planes lie up to 9.8 Å apart, so each k-point near a band edge was put on a line of 16 across the zone, at right angles to those planes. As a check, the sums were repeated with lines of half as many, and with a Fourier series that is smoother from one line to the next, each time with other random shifts. That changes the given tables of Seebeck coefficients and conductivities by 2% or less, with a coefficient's size taken as at least 86 μV/K and at most 500.", "The undoped values hang on the gap, and the coefficient above all on the assumption that electrons and holes have the same relaxation time. At 600 and 900 K they hold only for a perfect crystal, since a real one's defects can outnumber so few carriers. At 300 K so few carriers cross the gap that they aren't given."]}, "run_times": {"this_property": ["r²SCAN single point (20 atoms, 24 k-points): 20 s on 4 vCPUs (AMD EPYC).", "r²SCAN single point (20 atoms, 72 k-points): 13 s on 16 vCPUs (AMD EPYC).", "r²SCAN single point with band energies, 3 runs (20 atoms, 24 k-points): from 14 s (bands at 44 k-points) to 22 s (bands at 71 k-points) on 16 vCPUs (AMD EPYC), summing to 52 s.", "r²SCAN+SOC single point with band energies, 5 runs (20 atoms, 24 k-points): from 41 s (bands at 28 k-points) to 2.5 min (bands at 131 k-points) on 16 vCPUs (AMD EPYC), summing to 8.5 min.", "r²SCAN+SOC single point with band energies, 11 runs (20 atoms, 24 k-points): from 2.1 min to 4.2 min (both of those: bands at 147 k-points) on 16 vCPUs (Intel Xeon), summing to 33 min.", "BoltzTraP2, band interpolation and Boltzmann transport, 3 runs (20 atoms, 15 bands): from 13 s (1,018 irreducible k-points) to 43 s (2,031 irreducible k-points) on 4 vCPUs (AMD EPYC), summing to 87 s.", "BoltzTraP2, band interpolation and search for valleys (20 atoms, 15 bands, 414 irreducible k-points): 3 s on 4 vCPUs (AMD EPYC).", "Together these used 11 vCPU-hours."]}}